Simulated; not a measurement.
{"material": "P-3m1 Ta₂C(0001) on F-43m NiMnSb(111)", "family": "joints between two conductors", "design": {"substrate": "NiMnSb", "film": "Ta2C", "fit": 1}, "method": "One abrupt interface between two stoichiometric slabs in vacuum, at 0 K, with the film strained to the substrate. Indices are on the axes of each space group's standard setting. Each crystal was relaxed beforehand in r²SCAN+rVV10 in VASP. The learned potential PET-MAD ranked its faces and endings, and with D3 chose the arrangement, and but for magnetic metals and some other magnets set the film's thinning and inner displacements and each slab's far face, which DFT holds as they are. r²SCAN+rVV10 in our DFT code (PAW, 480 eV, dipole correction) relaxed up to 6 Å on each side of the interface, and the same atoms of each slab alone, for up to three pairs of endings. The values are those of the pair with the highest work of separation less the cost of its two cuts, which is the potential's less what the bare slabs gain in DFT.", "check_against_measurements": {"summary": "The works were compared with published values for 30 pairs. The 6 pairs of solid elements, whose values rest on estimated surface energies, were 0.27 J/m² off (root mean square), but the 24 of a metal on a carbide, nitride or boride, mostly measured as liquid drops and then raised by 28% (the median by which the solid metals' calculated surface energies exceed their liquids' measured surface tensions), were 1.3 J/m² too high on average, and their differences hardly beat predicting none (1.15 against 1.26 J/m²). The work functions of 41 faces, nearly all of elements, were 0.31 eV off, and 0.11 eV too low on average. Works between other compounds, and the distance, are unchecked. About a fifth of the library was added after this comparison: most of its magnets, ordered alloys and semimetals, every crystal of over 24 atoms, and those with Pr, Nd or a noble gas.", "properties": {"work of separation": {"bar": "missed, with an error in a change of 1.18 J/m², against a bar of 0.45 and 1.44 for predicting no change", "least_change_taken_as_resolved": "1.45 J/m²"}, "contact potential": {"bar": "missed, with an error in a change of 0.41 eV, against a bar of 0.30 and 0.82 for predicting no change", "least_change_taken_as_resolved": "0.45 eV"}}}, "warnings": ["r²SCAN often makes a magnetic metal's moments too large, as it may NiMnSb's.", "Nothing tests how far the two crystals would react in time, or whether this interface could be grown. Other faces, endings or oxygen contents can give very different values."], "substrate": {"formula": "NiMnSb", "space_group": "F-43m", "lattice_lengths_A": [5.867, 5.867, 5.867], "face": "(111)", "cells_in_the_ending": 1, "outer_planes_before_relaxing": "Mn, Ni at 0.8 Å, Sb at 1.7 Å", "on_the_relaxed_bare_face": "each element's outermost atom lies at a depth of 0.0 Å for Mn, 0.8 Å for Ni and 1.6 Å for Sb", "bare_work_function_eV": 3.83}, "film": {"formula": "Ta2C", "space_group": "P-3m1", "lattice_lengths_A": [3.103, 3.103, 4.935], "face": "(0001)", "cells_in_the_ending": 1, "outer_planes_before_relaxing": "Ta, C at 1.3 Å, Ta at 2.5 Å", "on_the_relaxed_bare_face": "each element's outermost atom lies at a depth of 0.0 Å for Ta and 1.2 Å for C", "note": "The lattice lengths are the unstrained crystal's, and the bare levels the strained film's.", "bare_work_function_eV": 5.04}, "fit": "7 cells of Ta₂C(0001) on 4 of NiMnSb(111), with [41-50] along [01-1], in 59.6 Å² and 111 atoms; the film is strained by +1.1% and +1.1% in the plane and −0.6% along its normal", "values": {"work_of_separation_J_per_m2": 3.76, "shortest_distance_across_A": 2.46, "contact_potential_eV": 1.22}, "standard_errors": {}, "definitions": {"work_of_separation_J_per_m2": "The energy to part the interface into two relaxed slabs, with the film still strained.", "shortest_distance_across_A": "The shortest distance between an atom of the substrate and one of the film.", "contact_potential_eV": "The film's work function less the substrate's, on the bare faces that join."}, "search": ["the learned potential PET-MAD, with D3's dispersion, relaxed 32 placings, and has a work of separation of 4.36 J/m² for this one", "NiMnSb ends, before relaxing and in one cell of its face, in Mn, Ni at 0.8 Å, Sb at 1.7 Å", "Ta₂C ends, before relaxing and in one cell of its face, in Ta, C at 1.3 Å, Ta at 2.5 Å", "the potential has no spin, and was given Ti in place of Mn", "in the search, magnetic NiMnSb kept its bulk's structure throughout"], "other_endings": [], "bonding": "shortest distance across 2.46 Å (Ta–Mn, the film's atom first); contacts within 1.17 times their covalent radii and 0.7 Å of both atoms' shortest: Ta–Mn 15.1 per nm² at 2.46–3.21 Å, Ta–Ni 13.4 per nm² at 2.64–3.17 Å", "magnetism": ["bulk NiMnSb is ferromagnetic, with 3.9 µB on Mn and 4.0 µB for each formula unit, which came lowest from 9 collinear starts in VASP's r²SCAN before it was relaxed, by 77 meV for each magnetic atom; longer and non-collinear orders weren't tried, and the real crystal's may differ", "in our DFT code's spheres, which differ from VASP's, its magnetic atoms nearest the interface have 3.2 to 3.4 µB on Mn, against 4.0 µB on Mn at the bare face; inside the slab they have 3.9 µB on Mn", "with spins started as in the bulk, the joined cell has 61.1 µB, and its parts 66.4"], "moments_of_the_structures_atoms_bohr_magnetons": [-0.09, 0.13, 3.82, -0.06, 0.25, 3.87, -0.04, 0.24, 3.91, -0.04, 0.5, 3.35, -0.09, 0.13, 3.82, -0.06, 0.24, 3.88, -0.04, 0.28, 3.95, -0.05, 0.54, 3.25, -0.09, 0.13, 3.81, -0.06, 0.24, 3.87, -0.04, 0.24, 3.84, -0.05, 0.4, 3.41, -0.09, 0.13, 3.82, -0.06, 0.25, 3.87, -0.05, 0.24, 3.95, -0.04, 0.48, 3.43, -0.09, 0.0, 0.01, -0.01, 0.0, -0.0, -0.0, 0.01, -0.09, -0.09, 0.0, 0.0, -0.01, 0.0, 0.0, -0.0, 0.01, -0.05, -0.09, 0.0, 0.01, -0.01, 0.0, -0.0, -0.0, 0.01, -0.13, -0.09, 0.0, 0.01, -0.01, 0.0, 0.0, 0.0, -0.0, -0.01, -0.09, 0.0, 0.01, -0.01, 0.0, -0.0, 0.0, -0.0, -0.03, -0.09, 0.0, 0.01, -0.01, 0.0, -0.0, 0.01, 0.01, -0.05, -0.09, 0.0, 0.01, -0.01, 0.0, -0.0, -0.01, 0.01, -0.1], "structure": {"cell_A": [[8.297, 0.0, 0.0], [-4.148, 7.185, 0.0], [0.0, 0.0, 40.32]], "symbols": "Sb Ni Mn Sb Ni Mn Sb Ni Mn Sb Ni Mn Sb Ni Mn Sb Ni Mn Sb Ni Mn Sb Ni Mn Sb Ni Mn Sb Ni Mn Sb Ni Mn Sb Ni Mn Sb Ni Mn Sb Ni Mn Sb Ni Mn Sb Ni Mn Ta C Ta Ta C Ta Ta C Ta Ta C Ta Ta C Ta Ta C Ta Ta C Ta Ta C Ta Ta C Ta Ta C Ta Ta C Ta Ta C Ta Ta C Ta Ta C Ta Ta C Ta Ta C Ta Ta C Ta Ta C Ta Ta C Ta Ta C Ta Ta C Ta", "substrate_atoms": 48, "positions_from_the_learned_potential_A": [[0.0, 2.4, 6.99], [2.07, 1.2, 7.84], [6.22, 3.59, 8.68], [2.07, 1.2, 10.38], [6.22, 3.59, 11.22], [-0.0, 2.4, 12.07], [-0.0, 0.0, 13.76], [0.0, 2.4, 14.61], [2.07, 1.2, 15.46], [-0.0, 2.4, 17.15], [2.07, 1.2, 18.0], [0.0, 0.0, 18.84], [-2.07, 5.99, 6.99], [0.0, 4.79, 7.84], [4.15, 7.18, 8.68], [-0.0, 4.79, 10.38], [4.15, 7.18, 11.22], [-2.07, 5.99, 12.07], [-2.07, 3.59, 13.76], [-2.07, 5.99, 14.61], [-0.0, 4.79, 15.46], [-2.07, 5.99, 17.15], [-0.0, 4.79, 18.0], [-2.07, 3.59, 18.84], [4.15, 2.4, 6.99], [6.22, 1.2, 7.84], [2.07, 3.59, 8.68], [6.22, 1.2, 10.38], [2.07, 3.59, 11.22], [4.15, 2.4, 12.07], [4.15, 0.0, 13.76], [4.15, 2.4, 14.61], [6.22, 1.2, 15.46], [4.15, 2.4, 17.15], [6.22, 1.2, 18.0], [4.15, 0.0, 18.84], [2.07, 5.99, 6.99], [4.15, 4.79, 7.84], [-0.0, 7.18, 8.68], [4.15, 4.79, 10.38], [-0.0, 7.18, 11.22], [2.07, 5.99, 12.07], [2.07, 3.59, 13.76], [2.07, 5.99, 14.61], [4.15, 4.79, 15.46], [2.07, 5.99, 17.15], [4.15, 4.79, 18.0], [2.07, 3.59, 18.84], [4.47, 3.95, 33.33], [-2.64, 5.32, 32.08], [-2.05, 3.61, 30.86], [4.47, 3.95, 28.45], [-2.64, 5.32, 27.21], [-2.05, 3.61, 25.97], [4.44, 3.95, 23.58], [-2.66, 5.34, 22.35], [-2.05, 3.6, 21.34], [1.51, 2.93, 33.33], [2.69, 4.3, 32.08], [3.28, 2.59, 30.86], [1.51, 2.92, 28.45], [2.69, 4.29, 27.21], [3.28, 2.58, 25.97], [1.5, 2.91, 23.55], [2.67, 4.27, 22.32], [3.3, 2.56, 21.08], [3.88, 0.87, 33.33], [5.06, 2.25, 32.08], [5.65, 0.53, 30.86], [3.88, 0.87, 28.45], [5.06, 2.24, 27.21], [5.65, 0.53, 25.97], [3.87, 0.87, 23.55], [5.05, 2.21, 22.35], [5.7, 0.55, 21.04], [6.84, 1.9, 33.33], [-0.27, 3.27, 32.08], [0.32, 1.56, 30.86], [6.84, 1.9, 28.45], [-0.27, 3.27, 27.21], [0.32, 1.56, 25.97], [6.84, 1.86, 23.58], [-0.24, 3.26, 22.35], [0.33, 1.57, 21.08], [-3.24, 7.03, 33.33], [2.1, 1.22, 32.08], [-1.46, 6.69, 30.86], [-3.23, 7.03, 28.45], [2.1, 1.21, 27.21], [-1.46, 6.69, 25.97], [-3.24, 7.02, 23.55], [2.1, 1.21, 22.28], [-1.48, 6.67, 21.08], [-0.86, 4.98, 33.33], [0.32, 6.35, 32.08], [0.91, 4.64, 30.86], [-0.86, 4.98, 28.45], [0.32, 6.35, 27.21], [0.91, 4.63, 25.97], [-0.85, 4.99, 23.58], [0.31, 6.37, 22.32], [0.86, 4.66, 21.05], [2.1, 6.01, 33.33], [7.43, 0.19, 32.08], [3.87, 5.67, 30.86], [2.1, 6.0, 28.45], [7.43, 0.19, 27.21], [3.88, 5.66, 25.97], [2.09, 6.0, 23.52], [7.46, 0.17, 22.32], [3.87, 5.6, 21.04]], "relaxed_positions_A": [[0.0, 2.4, 6.99], [2.07, 1.2, 7.84], [6.22, 3.59, 8.68], [2.07, 1.2, 10.38], [6.22, 3.59, 11.22], [0.0, 2.4, 12.07], [0.0, 0.0, 13.76], [0.01, 2.4, 14.61], [2.06, 1.15, 15.47], [0.01, 2.32, 17.12], [2.08, 1.14, 18.34], [-0.07, -0.03, 18.58], [-2.07, 5.99, 6.99], [0.0, 4.79, 7.84], [4.15, 7.18, 8.68], [0.0, 4.79, 10.38], [4.15, 7.18, 11.22], [-2.07, 5.99, 12.07], [-2.07, 3.59, 13.76], [-2.08, 5.97, 14.66], [-0.03, 4.77, 15.51], [-2.13, 5.91, 17.26], [-0.2, 4.68, 18.41], [-2.18, 3.25, 18.44], [4.15, 2.4, 6.99], [6.22, 1.2, 7.84], [2.07, 3.59, 8.68], [6.22, 1.2, 10.38], [2.07, 3.59, 11.22], [4.15, 2.4, 12.07], [4.15, 0.0, 13.76], [4.13, 2.39, 14.61], [6.21, 1.17, 15.38], [4.04, 2.29, 17.12], [6.23, 1.03, 17.85], [4.26, -0.04, 18.57], [2.07, 5.99, 6.99], [4.15, 4.79, 7.84], [0.0, 7.18, 8.68], [4.15, 4.79, 10.38], [0.0, 7.18, 11.22], [2.07, 5.99, 12.07], [2.07, 3.59, 13.76], [2.07, 5.96, 14.63], [4.15, 4.76, 15.51], [2.06, 5.83, 17.18], [4.13, 4.64, 18.38], [1.93, 3.53, 18.59], [4.6, 4.22, 32.97], [-2.51, 5.59, 31.73], [-1.92, 3.88, 30.51], [4.6, 4.21, 28.09], [-2.51, 5.58, 26.85], [-1.92, 3.87, 25.61], [4.6, 4.2, 23.19], [-2.54, 5.59, 21.98], [-1.89, 3.92, 20.79], [1.64, 3.19, 32.97], [2.82, 4.56, 31.73], [3.42, 2.85, 30.51], [1.64, 3.19, 28.09], [2.83, 4.56, 26.85], [3.42, 2.84, 25.61], [1.65, 3.16, 23.16], [2.81, 4.51, 21.96], [3.47, 2.82, 20.65], [4.01, 1.14, 32.97], [5.2, 2.51, 31.73], [5.79, 0.8, 30.51], [4.01, 1.13, 28.09], [5.2, 2.5, 26.85], [5.79, 0.79, 25.61], [4.01, 1.14, 23.15], [5.22, 2.49, 21.93], [5.85, 0.78, 20.66], [6.97, 2.16, 32.97], [-0.14, 3.53, 31.73], [0.45, 1.82, 30.51], [6.98, 2.16, 28.09], [-0.14, 3.53, 26.85], [0.46, 1.82, 25.61], [6.98, 2.15, 23.17], [-0.1, 3.53, 21.94], [0.48, 1.83, 20.65], [-3.1, 7.3, 32.97], [2.23, 1.48, 31.73], [-1.32, 6.96, 30.51], [-3.1, 7.29, 28.09], [2.23, 1.48, 26.85], [-1.32, 6.95, 25.61], [-3.1, 7.3, 23.18], [2.23, 1.48, 21.91], [-1.36, 6.94, 20.72], [-0.73, 5.24, 32.97], [0.45, 6.61, 31.73], [1.05, 4.9, 30.51], [-0.73, 5.24, 28.09], [0.46, 6.61, 26.85], [1.05, 4.9, 25.61], [-0.72, 5.24, 23.2], [0.45, 6.63, 21.96], [1.04, 4.95, 20.73], [2.23, 6.27, 32.97], [7.57, 0.46, 31.73], [4.01, 5.93, 30.51], [2.23, 6.27, 28.09], [7.57, 0.45, 26.85], [4.01, 5.92, 25.61], [2.23, 6.26, 23.2], [7.58, 0.45, 21.96], [3.97, 5.87, 20.78]], "largest_force_eV_per_A": 0.056}, "run_times": ["structure search with the learned potential PET-MAD and D3 (111 atoms): 94 s on 16 vCPUs (AMD EPYC).", "r²SCAN+rVV10 relaxation of a slab in our DFT code, 4 runs (48 to 111 atoms): 62 to 2,255 s each on 16 vCPUs (AMD EPYC, Intel Xeon).", "r²SCAN+rVV10 single point of a slab in our DFT code (111 atoms): 1,025 s on 60 vCPUs (Intel Xeon).", "r²SCAN+rVV10 single point of a slab in our DFT code, 2 runs (48 to 63 atoms): 118 to 642 s each on 16 vCPUs (AMD EPYC, Intel Xeon)."]}